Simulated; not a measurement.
{"formula": "YbMoO4Cl", "space_group": "P-1", "property": "electronic permittivity and Born charges", "method": {"name": "HSE06 perturbation theory, with the ions held, on the structure from r²SCAN, in its magnetic order", "program": "dft", "known_error": "In our tests of HSE06 on 15 magnetic insulators, beside four in which it gave no value or didn't finish, the electronic permittivity was typically 6% from the measured one, and no crystal's mean error was much over 10%, except in two compounds of Eu, whose values were 20 and 51% too high."}, "notes": ["The indices and the reflectance, at normal incidence, hold well below the gap and above the vibrations, and the polarisability is by Clausius and Mossotti's relation. A single permittivity is a mean over directions, and the single index and the reflectance follow from the mean electronic permittivity. The principal indices are listed lowest first, and the birefringence is their spread.", "Tensors have x along a and y in the plane of a and b, and a Born tensor is that of the atom at its site's listed position, with a row for each direction of the field. An element's sites are numbered in the structure's order.", "The structure's stability wasn't tested in HSE06.", "The values leave out spin–orbit coupling.", "The remaining notes are on the crystal's structure and ground state.", "r²SCAN binds trivalent Yb too weakly, by about 0.6 eV for each Yb atom beyond its usual error, and divalent YbCl₂ by 0.4, in our tests against measurement. It also puts Yb's filled 4f levels too high, which narrows the gap of a compound of divalent Yb or closes it.", "Beside the open 4f shell of trivalent Ce, Eu or Yb, the gap in r²SCAN usually opens at the 4f levels, and was 4 to 8 times too narrow in our tests on five oxides.", "r²SCAN can choose the wrong magnetic order, or give one to a crystal that really has none."], "caution": "Some of these results are doubtful; see the notes after them.", "values": {"electronic_permittivity": 3.44, "refractive_index": 1.85, "principal_refractive_indices": [1.817, 1.855, 1.888], "birefringence": 0.071, "reflectance_below_the_gap": 0.089, "electronic_polarisability_Å3_per_formula_unit": 12.7, "electronic_permittivity_tensor": [[3.44, 0.11, -0.05], [0.11, 3.38, -0.03], [-0.05, -0.03, 3.48]], "born_charges_e": [{"site": "Yb", "mean": 4.53, "tensor": [[4.52, 0.23, 0.07], [0.2, 4.56, -0.19], [-0.1, -0.09, 4.5]]}, {"site": "Mo", "mean": 4.61, "tensor": [[4.54, 0.06, -0.25], [0.03, 4.49, -0.06], [0.03, -0.03, 4.82]]}, {"site": "O1", "mean": -1.9, "tensor": [[-2.8, 1.48, -0.58], [1.44, -1.97, 0.5], [-0.55, 0.33, -0.94]]}, {"site": "O2", "mean": -1.91, "tensor": [[-0.71, -0.01, 0.16], [0, -0.78, 0.33], [0.17, 0.27, -4.22]]}, {"site": "O3", "mean": -1.9, "tensor": [[-2.75, -1.54, 0.69], [-1.35, -1.75, 0.51], [0.59, 0.39, -1.2]]}, {"site": "O4", "mean": -2.24, "tensor": [[-1.43, 0.1, -0.27], [0.1, -3.53, -1.13], [-0.44, -0.95, -1.77]]}, {"site": "Cl", "mean": -1.19, "tensor": [[-1.36, -0.32, 0.19], [-0.4, -1.02, 0.04], [0.29, 0.08, -1.18]]}]}, "structure": {"cell": {"a": 5.9, "b": 6.506, "c": 6.856, "alpha": 73.89, "beta": 77.69, "gamma": 70.92}, "sites": [["Yb", "2i", 0.2424, 0.2006, 0.3657], ["Mo", "2i", 0.3815, 0.356, 0.7643], ["O", "2i", 0.0944, 0.5201, 0.6989], ["O", "2i", 0.3608, 0.251, 0.0292], ["O", "2i", 0.4197, 0.4775, 0.3077], ["O", "2i", 0.475, 0.1312, 0.63], ["Cl", "2i", 0.0007, 0.9652, 0.2716]], "relaxed_in": "r²SCAN", "starting_structure": "a calculated one from the Materials Project"}, "ground_state": {"method": "r²SCAN", "program": "dft", "energy_above_hull_meV_per_atom": 0, "magnetic_order": "ferromagnetic", "kind_of_order_is_decided_in_this_method": false}, "notes_on_the_results": {"notes": ["Where the gap without exact exchange is narrow or closed, as it is here, HSE06's electronic permittivity can be far off.", "The remaining notes are on the crystal's structure and ground state.", "The crystal's relaxation began in space group C2/m with 14 atoms in the primitive cell, and didn't keep that symmetry.", "Learned potentials relaxed some other structures of this formula and put them higher, and DFT didn't calculate them, so one may still be lower.", "The magnetic order is undecided, since the lowest states are too close to rank with confidence."]}, "run_times": {"this_property": ["HSE06 single point (14 atoms, 36 k-points, spin-polarised): 13 min on 16 vCPUs (AMD EPYC).", "HSE06 DFPT permittivity and Born charges with their ground state (14 atoms, 36 k-points, spin-polarised): 43 min on 32 vCPUs (AMD EPYC).", "Together these used 26 vCPU-hours."]}}